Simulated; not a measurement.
{"formula": "Ba2Mn3O8", "space_group": "C2/m", "property": "band gap and magnetic moments under pressure", "method": {"name": "r²SCAN+U (U = 1.7 eV on Mn), from cells of slightly less and more volume with the shape and atoms relaxed, at 0 K", "program": "dft", "known_error": "In our tests of r²SCAN on nine mostly stiff crystals without moments, the gap's dE/d ln V was on average 1.0 eV from the measured one and its dE/dP 7 meV per GPa, though a soft crystal's error per GPa can be many times that, and those tests say nothing of a magnet's slopes."}, "notes": ["The remaining notes are on the crystal's structure and ground state.", "In our tests on oxides, the gap in r²SCAN with a U missed measured ones by 0.5 eV on average, and was about as often too wide as too narrow.", "r²SCAN+U can choose the wrong magnetic order, or give one to a crystal that really has none."], "structure": {"cell": {"a": 12.354, "b": 5.956, "c": 5.084, "beta": 109.05}, "sites": [["Ba", "4i", 0.2795, 0, 0.8229], ["Mn", "2a", 0, 0, 0], ["Mn", "4h", 0, 0.2563, 0.5], ["O", "4i", 0.0861, 0, 0.394], ["O", "4i", 0.4056, 0, 0.5196], ["O", "8j", 0.0851, 0.2185, 0.8796]], "relaxed_in": "r²SCAN+U (U = 1.7 eV on Mn)", "starting_structure": "a calculated one from the Open Quantum Materials Database"}, "values": {"gap_slope_with_pressure_meV_per_GPa": 25.1, "gap_slope_with_log_volume_eV": -3.03, "least_direct_gap_slope_with_log_volume_eV": -3.01, "log_moment_slope_with_log_volume": 0.45, "hydrostatic_bulk_modulus_GPa": 121}, "ground_state": {"method": "r²SCAN+U", "program": "dft", "energy_above_hull_meV_per_atom": 70, "band_gap_eV": 1.86, "magnetic_order": "antiferromagnetic"}, "notes_on_the_results": {"notes": ["With 2% less and more volume (steps of 0.02 in ln V), and the shape and atoms relaxed, in the same magnetic order, the pressure changes by +2.52 and −2.30 GPa, which is a bulk modulus of 121 GPa. Each 1% of volume changes a by 0.41%, b by 0.38% and c by 0.26%, and the angles too.", "The r²SCAN+U gap changes by +60 meV when squeezed and by −61 meV when stretched, so dE/d ln V is −3.03 eV and dE/dP is 25.1 meV per GPa.", "The least direct gap changes by +60 meV when squeezed and by −61 meV when stretched, so its dE/d ln V is −3.01 eV and its dE/dP is 25.0 meV per GPa.", "The integral of the spin density's size, which is 0.76 μB per atom, changes by −0.89% when squeezed and by +0.92% when stretched, so d ln m/d ln V is 0.45."]}, "run_times": {"this_property": ["r²SCAN+U relaxation in a fixed cell, 9 runs (26 atoms, 120 k-points, spin-polarised): from 40 s (3 steps) to 90 s (4 steps) on 16 vCPUs, summing to 9.1 min.", "r²SCAN+U single point with band energies, 3 runs (26 atoms, 120 k-points, bands at 60 k-points, spin-polarised): 35 to 40 s each on 16 vCPUs (AMD EPYC), summing to 1.9 min.", "Together these used 2.9 vCPU-hours."]}}